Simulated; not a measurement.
{"formula": "TiCrIr6", "space_group": "P-6m2", "property": "relaxed structure and formation energy", "method": {"name": "r²SCAN", "program": "dft", "known_error": "On magnetic metals in our tests, it missed measured formation enthalpies by 0.08 eV per atom and volumes by 2% on average. Its competing phases and elements may have used any of our builds. Put on one zero, their energies agreed within 0.13 meV per atom in nine of ten, but about one magnetic run in fifty ended in another state."}, "notes": ["A learned potential took the relaxation's first steps, and DFT finished it. No distortion of lower symmetry was looked for, except any that an order of spins or orbitals brings, so the crystal may be unstable against one.", "The values with spin–orbit coupling rest on a further run, with no atom moved and the spins started along c. All the others leave it out.", "The hull is built from a list of measured and predicted phases of these elements, in the same method. Most of those were relaxed by a learned potential and then loosely by DFT, which in a few left the potential's cell as it was.", "In our tests the cohesive energies of 22 transition metals missed by 0.4 eV per atom on average, and a compound carries its elements' errors in proportion.", "The states at the Fermi level are averaged over about 0.1 eV.", "A label such as Ir1 counts that element's sites, in the structure's order.", "The formation energy is relative to ω-Ti (lower in r²SCAN than its usual form), antiferromagnetic bcc Cr and fcc Ir.", "Our list of phases has no other structure of this formula, so none was compared.", "r²SCAN puts the magnetic metals Cr, Fe and Co too low in energy beside many of their compounds, so one that has been made can seem unstable, most of all where that element is among its competing phases. In our tests, the formation energies of CoSb, Co₂P, Zr₂Co, HfCo₂, FeGe, FeSi and Cr₃Si lay about 0.1 to 0.2 eV per atom above measured ones, but those of Pt's alloys with Cr or Fe (CrPt₃, FePt, FePt₃ and Fe₃Pt) lay about as far below.", "r²SCAN can give a metal moments that are too large, or that the real one lacks, and can choose the wrong order."], "values": {"formation_energy_eV_per_atom": -0.479, "energy_above_hull_meV_per_atom": 37, "cohesive_energy_eV_per_atom": 6.84, "band_gap_eV": 0.0, "states_at_fermi_level_per_eV_per_atom": 0.57, "unenhanced_sommerfeld_coefficient_mJ_per_K2_per_mol_of_atoms": 1.34, "density_g_per_cm3": 18.58, "volume_Å3_per_atom": 14.0, "magnetic_order": "antiferromagnetic", "kind_of_order_is_decided_in_this_method": true, "net_moment_μB_per_formula_unit": 0.0, "formation_energy_with_spin_orbit_eV_per_atom": -0.477, "band_gap_with_spin_orbit_eV": 0.0, "states_at_fermi_level_with_spin_orbit_per_eV_per_atom": 0.59, "dimensions_of_bonding": 3, "is_polar": false, "nearest_neighbours_Å": {"Cr–Ir": 2.67, "Ir–Ir": 2.67, "Ti–Ir": 2.7}, "neighbours": {"Ti": "12 Ir (6 at 2.70 and 6 at 2.72 Å) [anticuboctahedron]", "Cr": "12 Ir (6 at 2.67 and 6 at 2.72 Å) [anticuboctahedron]", "Ir1": "2 Cr at 2.67 Å, 8 Ir (2 at 2.67, 4 at 2.69 and 2 at 2.78 Å) and 2 Ti at 2.72 Å [anticuboctahedron]", "Ir2": "8 Ir (2 at 2.68, 4 at 2.69 and 2 at 2.76 Å), 2 Ti at 2.70 Å and 2 Cr at 2.72 Å [anticuboctahedron]"}, "shortest_distances_of_other_pairs_Å": {"Ti–Cr": 3.83}, "lowest_mixture_of_other_formulas": [{"formula": "CrIr3", "space_group": "Pm-3m", "share_of_atoms": 0.5, "formation_energy_eV_per_atom": -0.249, "structure_is_from": "the Materials Project"}, {"formula": "TiIr3", "space_group": "Pm-3m", "share_of_atoms": 0.5, "formation_energy_eV_per_atom": -0.782, "structure_is_from": "the Materials Project"}], "energy_above_that_mixture_meV_per_atom": 37}, "structure": {"cell": {"a": 5.447, "c": 4.359}, "sites": [["Ti", "1a", 0, 0, 0], ["Cr", "1d", "1/3", "2/3", 0.5], ["Ir", "3j", 0.4968, 0.5032, 0], ["Ir", "3k", 0.8309, 0.1691, 0.5]], "relaxed_in": "r²SCAN", "before_relaxation": {"source": "a calculated one from the Open Quantum Materials Database", "space_group": "P-6m2", "cell": {"a": 5.467, "c": 4.369}, "sites": [["Ti", "1a", 0, 0, 0], ["Cr", "1d", "1/3", "2/3", 0.5], ["Ir", "3j", 0.4968, 0.5032, 0], ["Ir", "3k", 0.8316, 0.1684, 0.5]]}}, "run_times": {"relaxation_and_ground_state": ["The learned potential PET-OMat, first guess at the structure, which DFT may not use (8 atoms): 9 s on 4 vCPUs (Intel Xeon).", "r²SCAN single point, 8 runs: from 8 s (8 atoms, 392 k-points, light settings) to 34 s (8 atoms, 972 k-points, spin-polarised) on 4 vCPUs, summing to 2.7 min.", "r²SCAN single point, 5 runs (16 atoms, spin-polarised): from 12 s (144 k-points, light settings) to 22 s (192 k-points, light settings) on 16 vCPUs (AMD EPYC), summing to 77 s.", "r²SCAN relaxation, 7 runs (spin-polarised): from 12 s (8 atoms, 392 k-points, 7 steps) to 35 s (16 atoms, 160 k-points, 7 steps) on 16 vCPUs, summing to 2.6 min.", "r²SCAN single point (8 atoms, 288 k-points, spin-polarised, light settings): 29 s on 4 vCPUs (AMD EPYC).", "r²SCAN single point with band energies (16 atoms, 486 k-points, bands at 95 k-points, spin-polarised): 26 s on 16 vCPUs (AMD EPYC).", "r²SCAN single point with density of states (16 atoms, 108 k-points, 864-point k-mesh for the density of states, spin-polarised): 30 s on 16 vCPUs (Intel Xeon).", "r²SCAN+SOC single point with density of states (16 atoms, 108 k-points, 864-point k-mesh for the density of states): 46 s on 16 vCPUs (AMD EPYC).", "Together these used 1.7 vCPU-hours."]}}